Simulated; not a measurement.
{"formula": "K2Cr2USe6", "space_group": "C2/m", "property": "magnetic ordering temperature, exchange couplings and magnons", "method": {"name": "r²SCAN+rVV10 fit to collinear orders' energies, with a classical Monte Carlo", "program": "The DFT code and UppASD 6.0.2", "known_error": "On insulators in our tests, it came within a quarter of the measured ordering temperature for 8 of 17, and was mostly too high."}, "notes": ["These values belong to the calculated collinear order, which may well not be the real one, and another order would have others.", "The couplings are from the energies of collinear orders, with the relaxed crystal held. 20 runs were made, in cells of up to 22 atoms. The k-meshes have 30 to 80 points.", "The Curie–Weiss temperature is much rougher than an ordering temperature, and can have the wrong sign where couplings compete.", "For Cr, Mn, Fe and Ni, r²SCAN's couplings are about 1.2 to 2.2 times too strong (judging by Alaei et al., arXiv:2504.15764). Classical spins order too low, which partly hides that in the temperature.", "The remaining notes are on the crystal's structure and ground state.", "A partly filled 5f shell has several states in r²SCAN, and a calculation can end in one that is up to 0.1 eV per atom above the lowest, with another gap and another ranking of the magnetic orders.", "The ground state's moments on uranium are the spins alone, without the orbital moments that spin–orbit coupling brings. The real moments on uranium, and their order, may be quite different, or they may vanish.", "r²SCAN puts the filled 5f levels of uranium too high and the empty ones too low, so the real gap may be much wider than r²SCAN's.", "The ground state's two gaps alone don't show whether spin–orbit coupling has inverted the bands.", "r²SCAN+rVV10 can choose the wrong magnetic order, or give one to a crystal that really has none."], "caution": "Some of these results are doubtful; see the notes after them.", "structure": {"cell": {"a": 6.603, "b": 11.515, "c": 7.998, "beta": 104.79}, "sites": [["K", "4g", 0, 0.1594, 0], ["Cr", "4h", 0, 0.3321, 0.5], ["U", "2c", 0, 0, 0.5], ["Se", "4i", 0.3038, 0, 0.3088], ["Se", "8j", 0.2408, 0.1799, 0.6907]], "relaxed_in": "r²SCAN+rVV10", "starting_structure": "a calculated one from the Alexandria database"}, "values": {"curie_temperature_K": null}, "ground_state": {"method": "r²SCAN+rVV10", "program": "dft", "energy_above_hull_meV_per_atom": 22, "magnetic_order": "ferromagnetic", "kind_of_order_is_decided_in_this_method": false}, "notes_on_the_results": {"notes": ["Because of the f moments of U, none of the figures below is given as a value.", "They are fitted to E = −Σ J e·e over pairs of unit vectors, so a positive J favours parallel spins. There are 8 couplings, out to 8.0 Å, which take in those of longer bonds. Of the couplings, 2 are too small to tell from none, and taken as none. The fit has no separate term for 5 bonds within that reach, the shortest at 6.64 Å, so their couplings are either missing or taken in by others. The fit misses the energies by 1.1 meV per spin, where those energies span 61 meV per spin. So large a misfit could hide weak couplings that matter, so the results are rough. The spins are Cr 3.0 and U 2.0 μB, by the orders' net moments. Spin–orbit coupling is left out, and the functional describes the f moments of U badly, so what follows may be far from the truth.", "The chief couplings in meV, each with the first atom's number of such neighbours: Cr–Cr +6.7 (2 at 3.81 Å), +5.9 (1 at 3.87 Å), +2.1 (2 at 6.60 Å); Cr–U +17.5 (2 at 3.83 Å), +10.4 (1 at 3.83 Å); U–U −9.5 (2 at 6.60 Å).", "All of one atom's couplings add up to: Cr +68.9, U +72.0 meV.", "In the model this order is stable against every small turn, so no spiral, canting or other order lies lower.", "In a classical Monte Carlo (UppASD) it orders at 118 K, against 271 K in mean field. In one direction its order has next to no stiffness, since its layers or chains are hardly coupled or since couplings cancel, and a lone layer or chain of such spins never quite orders. So the Monte Carlo's figure is only an estimate: the temperature at which the order spreads across the finite sample that was simulated, or across one of its layers. Whether and where the real crystal orders would depend on its anisotropy and on quantum fluctuations, which are left out. The Curie–Weiss temperature is +253 K for these classical spins.", "Magnons, by UppASD's linear spin-wave theory without anisotropy: their band is 121 meV wide, and some spins twist almost freely, at least in one direction, so no stiffness is given for the long waves.", "With the same couplings, quantum spins that all had one S would have mean-field and Curie–Weiss temperatures (S + 1)/S times as large as these classical ones. But the model's moments differ in size, and if the real spins do too, no such factor holds.", "The remaining notes are on the crystal's structure and ground state.", "The magnetic order is undecided, since the lowest states are too close to rank with confidence."]}, "run_times": {"this_property": ["r²SCAN+rVV10 single point, 20 runs (spin-polarised): from 10 s (22 atoms, 30 k-points) to 97 s (22 atoms, 45 k-points) on 16 vCPUs, summing to 11 min.", "UppASD, classical Heisenberg Monte Carlo temperature scan with the model's ground state and spin waves (3 spins and 12 couplings per cell, supercells of some thousands of spins): 23 s on 16 vCPUs (Intel Xeon).", "Together these used 3.0 vCPU-hours."]}}